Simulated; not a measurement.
{"formula": "Sc2Si2O7", "space_group": "Fd-3m", "property": "Seebeck coefficient against doping and temperature", "of": {"carriers": "electrons"}, "method": {"name": "Boltzmann equation at a constant relaxation time, on HSE06's bands with spin–orbit coupling, as our own script fitted them to its levels and r²SCAN's", "program": "The DFT code and BoltzTraP2 26.3.1"}, "notes": ["BoltzTraP2 interpolated the bands from 82 k-points that symmetry leaves distinct, and misses further points near the edges by about 2 meV.", "Each mass is that of one parabolic band with as many electrons and the same conductivity or Seebeck coefficient.", "While one sign of carrier conducts, the coefficient depends on how the relaxation time changes with energy, and not on its length. The second set of values has scattering in proportion to the density of states, which in doped crystals missed measurements by more, nearly always falling short, and sometimes had the wrong sign.", "Doping only moves the Fermi level in the static crystal's bands, which is crude at 10²¹ per cm³. Phonon drag and polarons are left out, and whether the crystal can be so doped or so heated isn't calculated.", "The remaining notes are on the crystal's structure and ground state.", "The measured crystal that matches it was made under high pressure, and may be only metastable at normal pressure.", "A real form can lie above another if it is made at high pressure or temperature. DFT can also misrank two forms, as r²SCAN puts rutile above anatase, and hcp Co above bcc.", "The gap in r²SCAN is typically 20 to 30% too narrow, by our tests."], "caution": "Some of these results are doubtful; see the notes after them.", "values": {"net_doping_per_cm3": [1e+18, 1e+19, 1e+20, 1e+21], "seebeck_coefficient_microvolt_per_K": {"300 K": [-748, -549, -353, -172], "600 K": [-849, -650, -452, -259], "900 K": [-896, -698, -500, -303]}, "seebeck_coefficient_with_scattering_by_density_of_states_microvolt_per_K": {"300 K": [-670, -472, -276, -96], "600 K": [-794, -596, -398, -210], "900 K": [-880, -682, -484, -293]}, "conductivity_over_relaxation_time_1e18_per_ohm_m_s": {"300 K": [0.01, 0.1, 1.0, 8.8], "600 K": [0.0058, 0.058, 0.58, 5.4], "900 K": [0.0044, 0.044, 0.44, 4.2]}, "fermi_level_above_the_conduction_band_bottom_eV": {"300 K": [-0.16, -0.1, -0.04, 0.02], "600 K": [-0.4, -0.28, -0.16, -0.04], "900 K": [-0.66, -0.48, -0.3, -0.12]}, "conductivity_mass_in_electron_masses": {"300 K": [2.7, 2.7, 2.7, 3.2], "600 K": [4.9, 4.9, 4.9, 5.2], "900 K": [6.4, 6.4, 6.4, 6.6]}, "seebeck_mass_in_electron_masses": {"300 K": [7.2, 7.2, 7.2, 7.5], "600 K": [7.8, 7.8, 7.8, 7.9], "900 K": [7.5, 7.5, 7.5, 7.5]}, "highest_power_factor_over_relaxation_time_1e10_W_per_m_K2_s": {"300 K": 26, "600 K": 36, "900 K": 39}, "doping_at_that_power_factor_per_cm3": {"300 K": 1e+21, "600 K": 1e+21, "900 K": 1e+21}, "seebeck_coefficient_at_that_power_factor_microvolt_per_K": {"300 K": -172, "600 K": -259, "900 K": -303}, "gap_of_these_bands_eV": 5.68}, "structure": {"origin_choice": 2, "cell": {"a": 9.286}, "sites": [["Sc", "16c", 0, 0, 0], ["Si", "16d", 0.5, 0.5, 0.5], ["O", "8a", 0.125, 0.125, 0.125], ["O", "48f", 0.4261, 0.125, 0.125]], "relaxed_in": "r²SCAN", "starting_structure": "a measured one from the Crystallography Open Database"}, "ground_state": {"method": "r²SCAN", "program": "dft", "energy_above_hull_meV_per_atom": 68, "magnetic_order": "none"}, "notes_on_the_results": {"notes": ["The bands are r²SCAN's, corrected by a fit to HSE06's own levels at 33 k-points. Near the edges the fit misses a point that is left out of it by about 6 meV, on average.", "The bands have a gap of 5.68 eV, against a gap of 4.32 eV in r²SCAN with spin–orbit coupling.", "Within 0.3 eV of their bottom, the conduction bands have minima at a point near k = (0.69, 0, 0) (6 valleys), at L (4 valleys, 0.11 eV higher) and at Γ (one valley, 0.15 eV higher). Here k is in the reciprocal axes of the conventional cell. Valleys with a barrier of under 15 meV between them count as one.", "The highest power factor is sought among the dopings of 10¹⁷ to 10²¹ per cm³ that give the coefficient the carriers' own sign, and leave the Fermi level within 0.5 eV of the gap. At 300, 600 and 900 K it is still rising at one of those limits.", "The remaining notes are on the crystal's structure and ground state.", "The crystal lies 68 meV per atom above another structure of this formula, a measured one (COD 1528085) in space group C2/m."], "on_the_method": {"known_error": "In our only tests with gaps over 1 eV in r²SCAN, on three oxides and TiCoSb, whose gaps reach 2.2 eV, it fell short of all 14 measured coefficients, typically by a third."}}, "run_times": {"this_property": ["r²SCAN+SOC single point with band energies, 6 runs (22 atoms, 4×4×4 k-mesh): from 6 s (bands at 8 k-points) to 30 s (bands at 84 k-points) on 16 vCPUs (AMD EPYC), summing to 75 s.", "Gaussian-process model of a hybrid's correction to the bands, 3 runs: 1 to 2 s each on 4 vCPUs (AMD EPYC), summing to 5 s.", "HSE06+SOC single point with band energies, 2 runs (22 atoms, 16 k-points, light settings): 2.0 min (bands at 12 k-points) and 2.8 min (bands at 18 k-points) on 16 vCPUs (AMD EPYC).", "BoltzTraP2, band interpolation and Boltzmann transport (22 atoms, 16 bands, 82 irreducible k-points): 7 s on 4 vCPUs (AMD EPYC).", "BoltzTraP2, band interpolation and search for valleys (22 atoms, 16 bands, 82 irreducible k-points): 3 s on 4 vCPUs (AMD EPYC).", "Together these used 99 vCPU-minutes."]}}